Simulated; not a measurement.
{"material": "amorphous SiO₂/largely crystalline HfO₂ with an oxide layer of 75% Sm and 25% Ga", "family": "dipole layers between amorphous silica and largely crystalline hafnia", "design": {"dopant": "Sm", "codopant": "Ga", "share": 25}, "added_cations_1e14_per_cm2": {"Ga": 1.81, "Sm": 5.44}, "method": "Learned potentials made this structure. NEP89 quenched the two films, and PET-MAD relaxed them, and then, with every mass set to 25 u, melted the middle of the stack at 5000 K, held it at 3200 K for 4.5 ps, cooled it to 1400 K in 9 ps and then to 100 K, and relaxed it. r²SCAN in our DFT code at 500 eV (PAW, Γ point, dipole correction) then relaxed it for up to 12 steps, towards 0.12 eV/Å. Atoms tagged 0 stayed where the potentials put them, and those tagged 2 moved as one body. The undoped stacks' and crystalline oxides' values were calculated beforehand in our DFT code, with the same PAW files. A threshold shift is the vacuum step of a blank, which is the same stack with a layer of HfO₂, less this stack's. The learned potential is poor for open 4f shells, so it melted Y in place of Sm, and only the DFT relaxation tells the two apart. There Sm is trivalent, with its 4f electrons held in the core, so their levels are left out of the gap.", "check_against_measurements": "This method missed its check: for six elements, differences between mean shifts were 0.32 V off, where 0.25 was allowed and predicting no change gives 0.44. That supports a large change's direction, and not its size. The other quantities are unchecked. No measured shift was compared for Ga. No measured shift was compared for Sm.", "limits": "There is no silicon channel, gate metal or fixed charge, and the layer was put at the interface by hand. The potentials have no explicit long-range electrostatics. PET-MAD's energies favour large dipoles more than r²SCAN's do, so it probably exaggerates differences between layers. The slab's free faces can set its gap. The melt's height is fixed by an assumed volume for each oxide, which the added thickness mostly repeats.", "note": "This is one small glass. Its step scatters from glass to glass by 0.6 to 1.2 V, depending on the layer, so only the mean of many is a prediction. A state's shares are as our DFT code divides it among the atoms, and another division would give other shares.", "caution": "Some of these results are doubtful; see the notes after them.", "zero_of_the_shifts": "The blank only adds HfO₂ to HfO₂, which should shift nothing, yet its vacuum step lies 0.26 ± 0.05 V from that of the stack with no layer, for an unknown cause. So the zero of these shifts is unsure by about that much, and those from the blank were mostly more negative than the measured ones.", "threshold_shift_of_all_cells_V": {"mean": -0.354, "standard_error": 0.072, "cells": 126, "mean_from_the_stack_with_no_layer": -0.102}, "r2SCAN": {"vacuum_step_hafnia_less_silica_eV": -1.593, "slab_gap_eV": 3.731, "highest_filled_state_shares": {"O": 0.95, "Si": 0.02, "Hf": 0.0, "Sm": 0.02, "Ga": 0.0}, "lowest_empty_state_shares": {"O": 0.39, "Si": 0.0, "Hf": 0.61, "Sm": 0.0, "Ga": 0.0}, "threshold_shift_V": 0.627, "largest_force_left_eV_per_angstrom": 0.739, "dopants": {"Ga": {"effective_coordination_number": 3.96, "oxygen_bond_angstrom": 1.841, "share_of_its_oxygens_on_Si": 0.14, "share_of_its_oxygens_on_Hf": 0.71}, "Sm": {"effective_coordination_number": 5.83, "oxygen_bond_angstrom": 2.38, "share_of_its_oxygens_on_Si": 0.41, "share_of_its_oxygens_on_Hf": 0.59}}, "Si_O_Si_bridges": 43, "oxygens_on_one_Si": 10, "O_O_bonds": 0}, "HSE06_on_that_structure": {"vacuum_step_hafnia_less_silica_eV": -1.754, "slab_gap_eV": 4.741}, "structure_from_the_learned_potentials": {"cell_angstrom": [10.5, 10.5, 29.0], "elements": "O Si Si Si O O O Si O O O O O O O Si O O Si Si O O Si O O Si O O Si O Si O Si O Si O O O Si O O O O O Si Si O O O Si O O O O Si O O Si O O O O O Si O Si O Si Si Si O O O O Hf O O O Hf Hf O Hf O Hf Hf O O Hf O O O O Hf O O O O Hf Hf O O O Hf O O Hf O O O O Hf O Hf Hf O O Hf Hf Hf O O O O O O O O O Hf O O Hf Hf Hf Hf O O O O Hf O O O O O O O Sm O O O Sm Sm Sm Sm Ga O O O Sm O Ga O O", "tags": "00010101100101010011101101110001011110000001000010010101011110101100010112121211111222221212111212222222112122211212121121221211112122121122211111111111111111111111", "positions_angstrom": [[7.743, 0.365, 5.535], [9.655, 6.299, 8.154], [7.18, 1.645, 6.41], [8.701, 5.916, 11.182], [1.966, 5.513, 5.737], [2.958, 4.08, 9.742], [10.245, 7.582, 7.369], [1.872, 9.136, 10.26], [1.014, 10.411, 10.709], [6.762, 8.245, 5.341], [7.498, 1.3, 7.988], [9.385, 1.252, 10.46], [8.402, 5.485, 7.503], [3.239, 9.54, 13.905], [0.429, 5.288, 8.076], [1.966, 2.168, 12.282], [3.124, 0.401, 6.762], [3.268, 7.054, 7.5], [0.167, 7.942, 12.258], [3.219, 4.58, 11.277], [7.132, 5.836, 10.791], [9.973, 4.476, 5.784], [5.628, 6.357, 10.943], [5.848, 7.825, 11.622], [5.882, 6.712, 7.328], [8.261, 4.086, 13.54], [7.648, 9.557, 12.563], [7.006, 9.852, 10.078], [1.796, 0.036, 7.632], [5.55, 1.588, 6.211], [4.544, 6.226, 8.086], [0.881, 7.946, 10.785], [3.195, 3.532, 8.178], [9.361, 6.323, 9.746], [2.101, 5.957, 13.459], [0.88, 1.859, 13.484], [1.352, 4.821, 14.263], [1.057, 1.199, 8.526], [6.973, 10.341, 8.537], [4.412, 6.795, 5.201], [4.245, 4.676, 7.704], [9.366, 8.758, 5.35], [4.045, 2.17, 8.287], [4.732, 5.175, 11.605], [7.913, 9.271, 5.93], [8.308, 4.665, 6.106], [7.144, 5.593, 5.302], [2.264, 9.379, 8.677], [3.028, 3.386, 12.37], [2.872, 6.86, 5.922], [5.365, 10.351, 8.179], [4.78, 6.64, 9.601], [7.734, 9.245, 7.579], [3.183, 9.016, 11.204], [6.051, 6.814, 5.716], [1.138, 2.436, 10.91], [7.751, 3.126, 6.08], [6.421, 9.345, 11.511], [2.967, 0.929, 12.195], [1.139, 7.346, 13.476], [9.257, 7.135, 12.143], [1.903, 3.441, 7.166], [8.952, 4.572, 12.09], [0.908, 4.65, 6.643], [2.176, 5.698, 11.819], [3.655, 10.018, 12.402], [0.64, 10.018, 6.66], [0.274, 8.526, 6.169], [4.538, 0.976, 7.329], [0.42, 1.262, 10.035], [1.712, 7.989, 5.532], [5.237, 10.252, 12.134], [7.712, 2.476, 13.31], [2.224, 5.856, 21.977], [10.152, 2.536, 19.576], [10.197, 2.36, 21.771], [6.511, 5.966, 17.899], [2.225, 9.356, 21.98], [4.719, 2.467, 19.726], [4.972, 5.884, 19.457], [6.058, 0.135, 14.971], [10.21, 5.831, 19.673], [3.595, 5.94, 17.887], [3.69, 9.355, 23.378], [6.355, 0.612, 22.276], [7.47, 2.363, 21.978], [4.942, 5.861, 21.794], [6.355, 7.61, 22.276], [0.697, 9.167, 18.083], [4.985, 0.609, 23.75], [0.727, 2.749, 17.887], [7.801, 4.112, 23.794], [10.029, 9.181, 19.642], [6.185, 4.029, 20.039], [0.965, 4.14, 20.149], [7.467, 9.362, 21.981], [3.096, 9.711, 18.753], [3.69, 2.354, 23.378], [8.947, 2.36, 23.358], [10.24, 7.61, 23.725], [7.799, 0.613, 23.793], [10.196, 5.859, 21.771], [3.689, 5.855, 23.376], [4.942, 9.36, 21.794], [0.91, 7.605, 20.143], [1.812, 0.613, 17.984], [2.542, 7.604, 23.794], [7.708, 1.969, 16.344], [2.542, 4.105, 23.794], [4.986, 7.606, 23.751], [1.111, 0.605, 22.259], [3.241, 0.778, 16.426], [2.276, 7.634, 18.31], [1.11, 4.105, 22.256], [2.916, 2.045, 18.965], [2.542, 0.605, 23.799], [8.84, 0.37, 16.875], [8.947, 5.859, 23.358], [2.312, 4.212, 18.354], [8.794, 0.108, 14.788], [10.241, 4.107, 23.726], [5.628, 8.981, 17.832], [10.238, 0.61, 23.726], [4.986, 4.109, 23.752], [3.703, 7.512, 19.807], [4.943, 2.362, 21.795], [5.645, 0.628, 20.11], [5.899, 7.827, 15.077], [4.828, 9.281, 19.673], [3.693, 4.307, 19.829], [2.225, 2.354, 21.98], [7.326, 7.888, 18.101], [1.11, 7.606, 22.256], [8.946, 9.36, 23.358], [7.332, 9.166, 14.576], [7.469, 5.86, 21.979], [8.39, 9.74, 18.667], [6.242, 7.676, 20.05], [7.8, 7.61, 23.793], [6.355, 4.111, 22.277], [10.196, 9.36, 21.771], [3.557, 6.271, 14.05], [0.564, 0.614, 19.906], [0.346, 0.584, 16.415], [2.767, 3.617, 16.483], [8.953, 7.335, 19.252], [9.015, 4.294, 19.264], [1.237, 9.393, 14.853], [10.452, 9.388, 12.974], [8.185, 8.74, 16.401], [2.489, 8.324, 16.375], [7.369, 3.538, 17.987], [9.261, 0.818, 12.622], [0.704, 3.186, 15.336], [5.286, 5.595, 14.965], [4.152, 2.416, 16.393], [9.273, 3.905, 14.781], [5.348, 2.65, 17.834], [5.288, 3.106, 15.12], [4.406, 9.318, 15.909], [8.688, 1.768, 18.555], [6.696, 1.937, 14.805], [1.025, 5.889, 18.144], [7.039, 5.069, 13.913]]}, "structure_after_r2SCAN": {"cell_angstrom": [10.5, 10.5, 29.0], "elements": "O Si Si Si O O O Si O O O O O O O Si O O Si Si O O Si O O Si O O Si O Si O Si O Si O O O Si O O O O O Si Si O O O Si O O O O Si O O Si O O O O O Si O Si O Si Si Si O O O O Hf O O O Hf Hf O Hf O Hf Hf O O Hf O O O O Hf O O O O Hf Hf O O O Hf O O Hf O O O O Hf O Hf Hf O O Hf Hf Hf O O O O O O O O O Hf O O Hf Hf Hf Hf O O O O Hf O O O O O O O Sm O O O Sm Sm Sm Sm Ga O O O Sm O Ga O O", "tags": "00010101100101010011101101110001011110000001000010010101011110101100010112121211111222221212111212222222112122211212121121221211112122121122211111111111111111111111", "positions_angstrom": [[7.743, 0.365, 5.535], [9.655, 6.299, 8.154], [7.18, 1.645, 6.41], [8.699, 6.03, 11.231], [1.966, 5.513, 5.737], [2.914, 4.059, 9.74], [10.245, 7.582, 7.369], [1.818, 9.182, 10.228], [0.961, 10.477, 10.68], [6.762, 8.245, 5.341], [7.498, 1.3, 7.988], [9.23, 1.171, 10.122], [8.402, 5.485, 7.503], [3.234, 10.067, 13.654], [0.429, 5.288, 8.076], [1.973, 2.182, 12.047], [3.124, 0.401, 6.762], [3.268, 7.054, 7.5], [0.095, 8.133, 12.15], [3.208, 4.672, 11.234], [7.136, 5.834, 10.876], [9.973, 4.476, 5.784], [5.624, 6.364, 10.961], [5.843, 7.845, 11.622], [5.882, 6.712, 7.328], [8.407, 4.314, 13.8], [7.682, 9.665, 12.416], [7.052, 9.735, 10.004], [1.796, 0.036, 7.632], [5.55, 1.588, 6.211], [4.544, 6.226, 8.086], [0.766, 8.028, 10.659], [3.195, 3.532, 8.178], [9.349, 6.291, 9.757], [2.174, 6.318, 13.289], [1.109, 1.723, 13.364], [1.326, 5.231, 14.058], [1.057, 1.199, 8.526], [6.973, 10.341, 8.537], [4.412, 6.795, 5.201], [4.245, 4.676, 7.704], [9.366, 8.758, 5.35], [4.045, 2.17, 8.287], [4.759, 5.129, 11.573], [7.913, 9.271, 5.93], [8.308, 4.665, 6.106], [7.144, 5.593, 5.302], [2.264, 9.379, 8.677], [2.811, 3.524, 12.326], [2.872, 6.86, 5.922], [5.365, 10.351, 8.179], [4.801, 6.629, 9.6], [7.734, 9.245, 7.579], [3.125, 9.066, 11.162], [6.051, 6.814, 5.716], [0.801, 2.451, 10.926], [7.751, 3.126, 6.08], [6.435, 9.35, 11.435], [3.1, 1.159, 11.558], [1.199, 7.669, 13.274], [9.181, 7.336, 12.09], [1.903, 3.441, 7.166], [9.012, 4.857, 12.348], [0.908, 4.65, 6.643], [2.292, 5.926, 11.671], [3.684, 10.258, 12.117], [0.64, 10.018, 6.66], [0.274, 8.526, 6.169], [4.538, 0.976, 7.329], [0.289, 1.245, 9.918], [1.712, 7.989, 5.532], [5.27, 10.355, 11.87], [7.859, 2.817, 13.252], [2.541, 6.503, 21.555], [10.405, 3.202, 19.147], [10.514, 3.008, 21.348], [6.787, 6.573, 17.529], [2.542, 10.004, 21.558], [5.21, 3.157, 19.266], [5.332, 6.471, 19.091], [6.233, 0.34, 14.532], [10.521, 6.44, 19.262], [4.0, 6.499, 17.444], [4.007, 10.002, 22.955], [6.672, 1.259, 21.853], [7.787, 3.01, 21.556], [5.259, 6.508, 21.371], [6.672, 8.257, 21.853], [1.033, 9.778, 17.747], [5.302, 1.256, 23.328], [1.168, 3.311, 17.555], [8.118, 4.759, 23.372], [10.319, 9.784, 19.266], [6.528, 4.725, 19.69], [1.265, 4.752, 19.741], [7.784, 10.009, 21.558], [3.5, 10.304, 18.187], [4.007, 3.002, 22.955], [9.264, 3.008, 22.936], [10.556, 8.258, 23.302], [8.116, 1.26, 23.371], [10.512, 6.507, 21.348], [4.006, 6.502, 22.953], [5.259, 10.008, 21.372], [1.228, 8.22, 19.742], [2.062, 1.211, 17.687], [2.859, 8.252, 23.371], [7.503, 2.131, 16.078], [2.859, 4.753, 23.371], [5.302, 8.254, 23.328], [1.427, 1.253, 21.836], [3.236, 1.433, 15.996], [2.55, 8.217, 17.946], [1.427, 4.752, 21.833], [3.414, 2.63, 18.488], [2.859, 1.252, 23.376], [8.968, 0.893, 16.556], [9.264, 6.506, 22.935], [2.679, 4.816, 18.014], [8.968, 0.423, 14.566], [10.558, 4.754, 23.304], [6.05, 9.658, 17.466], [10.555, 1.257, 23.304], [5.302, 4.756, 23.329], [4.045, 8.133, 19.365], [5.26, 3.009, 21.372], [5.998, 1.279, 19.667], [6.055, 8.186, 14.954], [5.169, 9.913, 19.237], [4.019, 4.916, 19.485], [2.542, 3.001, 21.557], [7.636, 8.414, 17.768], [1.426, 8.254, 21.833], [9.263, 10.007, 22.936], [7.521, 9.349, 14.396], [7.786, 6.508, 21.556], [8.677, 10.364, 18.345], [6.558, 8.298, 19.676], [8.117, 8.257, 23.37], [6.672, 4.758, 21.854], [10.512, 10.007, 21.348], [3.635, 6.608, 13.873], [0.867, 1.266, 19.526], [0.492, 1.187, 16.202], [3.164, 4.329, 16.079], [9.276, 7.96, 18.917], [9.366, 4.948, 18.658], [1.149, 9.942, 14.634], [10.318, 9.578, 12.802], [8.586, 9.034, 16.125], [2.616, 8.718, 16.03], [7.875, 4.268, 16.955], [9.287, 1.127, 12.4], [1.15, 3.403, 15.091], [5.135, 5.994, 15.314], [4.359, 2.918, 16.109], [9.438, 4.003, 15.035], [5.634, 3.646, 17.328], [5.208, 3.253, 14.57], [4.513, 9.816, 15.635], [9.066, 2.467, 17.962], [6.618, 2.14, 14.464], [1.385, 6.471, 17.778], [7.25, 5.145, 14.592]]}, "notes_on_the_results": {"known_limit": "Where our DFT code holds a lanthanide's 4f shell in the core, it uses pslibrary's PAW files with an added f projector. That projector was set by agreement with VASP, so a repeat in VASP isn't wholly independent. "}, "run_times": ["melt and quench of 2 cells with the learned potential PET-MAD, 64 runs (164 atoms): 3,313 to 5,301 s each on 4 vCPUs (AMD EPYC, Intel Xeon).", "r²SCAN relaxation in our DFT code, 128 runs (164 atoms): 157 to 1,051 s each on 16 vCPUs (AMD EPYC, Intel Xeon).", "HSE06 single point in our DFT code, 4 runs (164 atoms): 526 to 1,251 s each on 16 vCPUs (AMD EPYC, Intel Xeon)."]}